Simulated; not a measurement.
{"material": "amorphous SiO₂/largely crystalline HfO₂ with an oxide layer of 50% Al and 50% Tc", "family": "dipole layers between amorphous silica and largely crystalline hafnia", "design": {"dopant": "Tc", "codopant": "Al", "share": 50}, "added_cations_1e14_per_cm2": {"Al": 3.63, "Tc": 3.63}, "method": "Learned potentials made this structure. NEP89 quenched the two films, and PET-MAD relaxed them, and then, with every mass set to 25 u, melted the middle of the stack at 5000 K, held it at 3200 K for 4.5 ps, cooled it to 1400 K in 9 ps and then to 100 K, and relaxed it. r²SCAN at 500 eV (PAW, Γ point, dipole correction) then relaxed it for up to 12 steps, towards 0.12 eV/Å. Atoms tagged 0 stayed where the potentials put them, and those tagged 2 moved as one body. The undoped stacks' and crystalline oxides' values were calculated beforehand in the DFT code, with the same PAW files. A threshold shift is the vacuum step of a blank, which is the same stack with a layer of HfO₂, less this stack's. In trials with Tc alone, no chain of bonds joined the silica to the hafnia in 8 of 11 cells. The shift of such a cell is that of two separate faces with the oxide between them, and not of a bonded gate stack.", "check_against_measurements": "This method missed its check: for six elements, differences between mean shifts were 0.32 V off, where 0.25 was allowed and predicting no change gives 0.44. That supports a large change's direction, and not its size. The other quantities are unchecked. Measured with Al alone, in other stacks: +40 mV for each 10¹⁴/cm² (Suarez-Segovia et al., IEEE Electron Device Letters), and +0.12 V for 0.56 nm of its oxide (Zheng et al., IEEE Transactions on Electron Devices, 2022). No measured shift was compared for Tc.", "limits": "There is no silicon channel, gate metal or fixed charge, and the layer was put at the interface by hand. The potentials have no explicit long-range electrostatics. PET-MAD's energies favour large dipoles more than r²SCAN's do, so it probably exaggerates differences between layers. The slab's free faces can set its gap. The melt's height is fixed by an assumed volume for each oxide, which the added thickness mostly repeats.", "note": "This is one small glass. Its step scatters from glass to glass by 0.6 to 1.2 V, depending on the layer, so only the mean of many is a prediction. A state's shares are as the DFT code divides it among the atoms, and another division would give other shares.", "zero_of_the_shifts": "The blank only adds HfO₂ to HfO₂, which should shift nothing, yet its vacuum step lies 0.26 ± 0.05 V from that of the stack with no layer, for an unknown cause. So the zero of these shifts is unsure by about that much, and those from the blank were mostly more negative than the measured ones.", "left_out_of_the_mean_because": "the gap was under 0.2 eV", "r2SCAN": {"vacuum_step_hafnia_less_silica_eV": -2.09, "slab_gap_eV": 0.018, "highest_filled_state_shares": {"Si": 0.05, "O": 0.95, "Hf": 0.0, "Tc": 0.0, "Al": 0.0}, "lowest_empty_state_shares": {"Si": 0.0, "O": 0.45, "Hf": 0.01, "Tc": 0.52, "Al": 0.02}, "threshold_shift_V": 0.929, "largest_force_left_eV_per_angstrom": 0.246, "dopants": {"Al": {"effective_coordination_number": 4.13, "oxygen_bond_angstrom": 1.78, "share_of_its_oxygens_on_Si": 0.0, "share_of_its_oxygens_on_Hf": 0.69}, "Tc": {"effective_coordination_number": 3.93, "oxygen_bond_angstrom": 1.721, "share_of_its_oxygens_on_Si": 0.0, "share_of_its_oxygens_on_Hf": 0.44}}, "Si_O_Si_bridges": 48, "oxygens_on_one_Si": 1, "O_O_bonds": 0}, "structure_from_the_learned_potentials": {"cell_angstrom": [10.5, 10.5, 31.0], "elements": "Si Si O O Si O Si O Si Si O O O O O O Si O O Si O O Si O O O O O Si O O O O Si O O Si Si O O Si O Si Si O O Si Si O O O O O O Si O O O O O O O Si O O Si O Si Si O O Si O O O O O O Hf O Hf O O O Hf O O O O O O O Hf O O Hf O O O Hf O Hf Hf Hf Hf O Hf O Hf Hf O Hf O O O O O Hf O O Hf Hf O O Hf Hf O O O O O O O O O Hf Hf O O O Hf O Hf Hf Tc O Tc Tc O O O O O O O O Tc Al O O O O O Al O Al O O O O Al O", "tags": "0101000011100001110111100100111111100110000111000101011000111001111011102221111221112111112212221111212212212112212121122121211112111222112111121111111111111111111111111111", "positions_angstrom": [[4.026, 0.804, 6.231], [7.91, 3.725, 11.929], [7.85, 9.579, 5.385], [7.714, 6.488, 9.982], [6.425, 9.243, 6.142], [7.815, 1.216, 8.598], [9.622, 6.257, 6.06], [5.628, 2.714, 8.878], [4.872, 7.748, 11.02], [2.684, 2.282, 11.021], [1.041, 5.672, 11.782], [0.784, 2.546, 5.54], [5.471, 4.987, 5.591], [0.204, 5.222, 5.359], [9.85, 6.064, 7.678], [5.373, 7.617, 9.466], [6.85, 2.011, 9.65], [1.665, 9.844, 9.454], [6.724, 6.075, 7.652], [6.33, 6.333, 9.167], [10.402, 4.383, 9.813], [3.386, 3.757, 10.23], [0.361, 4.205, 11.386], [9.876, 7.841, 5.713], [8.093, 5.905, 5.55], [4.915, 9.315, 11.467], [2.8, 4.302, 5.479], [1.184, 4.244, 7.552], [7.598, 6.688, 11.59], [6.242, 0.898, 10.649], [1.446, 6.4, 9.33], [2.302, 1.873, 9.456], [6.679, 3.001, 12.748], [4.582, 3.944, 9.212], [5.553, 5.088, 9.818], [3.598, 0.368, 7.764], [8.024, 10.09, 8.508], [1.84, 6.815, 10.894], [6.076, 7.15, 11.956], [4.524, 2.376, 6.075], [1.084, 0.961, 5.843], [5.212, 10.276, 5.758], [9.383, 9.387, 5.954], [8.784, 9.29, 11.426], [9.535, 3.628, 12.192], [2.145, 0.633, 11.628], [1.238, 4.073, 5.94], [2.177, 0.593, 8.553], [4.113, 4.438, 7.732], [7.569, 9.914, 12.304], [6.049, 7.687, 5.744], [3.473, 6.933, 11.149], [2.629, 0.649, 5.362], [8.232, 9.354, 9.902], [5.23, 2.254, 13.006], [6.734, 9.429, 7.744], [9.28, 9.691, 7.56], [1.032, 0.646, 7.431], [7.711, 3.146, 10.424], [1.455, 3.091, 11.723], [1.408, 8.294, 11.425], [10.432, 10.447, 5.261], [4.257, 4.004, 6.174], [5.031, 6.918, 16.656], [7.738, 5.282, 12.321], [1.285, 9.894, 11.05], [10.179, 10.093, 11.464], [0.467, 5.274, 8.572], [6.067, 10.384, 11.902], [8.792, 7.737, 11.94], [3.297, 4.968, 15.56], [6.55, 6.152, 6.057], [5.521, 9.759, 24.927], [7.986, 8.34, 23.584], [2.971, 9.882, 25.04], [5.494, 1.424, 16.556], [8.341, 3.244, 15.02], [0.18, 1.08, 23.003], [2.762, 10.036, 19.69], [10.494, 9.91, 25.083], [9.822, 1.336, 24.73], [9.067, 10.498, 17.422], [0.219, 8.24, 22.997], [5.448, 4.806, 22.973], [9.589, 4.673, 24.597], [2.739, 2.581, 17.27], [3.706, 4.608, 19.168], [3.874, 6.235, 21.109], [1.151, 10.366, 16.66], [0.256, 4.803, 22.919], [3.082, 6.54, 24.968], [8.01, 4.488, 23.413], [5.32, 1.306, 20.839], [0.586, 2.999, 24.876], [8.455, 6.366, 25.058], [6.742, 9.944, 23.357], [8.968, 8.412, 19.017], [6.876, 10.475, 21.416], [1.283, 6.604, 21.259], [2.416, 6.156, 19.575], [5.55, 1.284, 23.121], [4.903, 7.984, 20.909], [4.225, 8.222, 24.478], [1.915, 2.995, 23.351], [10.448, 8.268, 20.686], [2.738, 8.249, 23.064], [1.627, 9.946, 23.434], [1.172, 1.316, 19.092], [4.277, 1.036, 24.731], [10.436, 1.261, 20.878], [6.165, 0.719, 19.096], [9.648, 8.015, 24.635], [0.395, 6.425, 24.939], [5.444, 8.292, 22.836], [2.816, 4.787, 23.123], [6.478, 8.395, 19.766], [5.803, 1.726, 25.739], [5.228, 4.708, 20.866], [9.392, 9.955, 20.993], [8.673, 2.945, 25.439], [6.951, 6.314, 23.54], [2.66, 2.945, 19.73], [8.061, 0.856, 24.009], [9.511, 3.078, 21.232], [4.345, 4.923, 24.632], [4.422, 3.129, 16.217], [1.436, 9.951, 21.262], [1.534, 2.552, 21.378], [9.142, 6.814, 21.282], [3.502, 3.0, 24.801], [4.25, 9.923, 21.064], [5.99, 5.734, 19.177], [0.032, 2.298, 16.468], [5.574, 6.752, 24.914], [2.755, 1.131, 23.209], [1.709, 6.45, 23.37], [7.733, 10.131, 19.596], [8.793, 1.441, 19.579], [6.034, 4.278, 25.418], [4.096, 3.037, 21.215], [7.713, 6.747, 19.782], [2.284, 6.709, 17.442], [10.238, 5.013, 20.876], [6.863, 2.793, 24.499], [5.301, 10.191, 16.84], [4.542, 2.838, 14.348], [9.197, 3.444, 16.426], [10.336, 9.382, 17.465], [6.725, 9.374, 17.3], [6.556, 3.051, 20.612], [2.912, 7.628, 14.893], [1.198, 4.414, 19.618], [6.555, 6.402, 21.471], [8.552, 4.798, 19.718], [0.126, 6.56, 19.068], [10.172, 7.884, 16.524], [3.38, 6.595, 16.105], [1.378, 1.52, 17.333], [8.166, 3.141, 17.734], [4.948, 9.571, 15.335], [5.589, 0.686, 13.223], [9.928, 5.051, 16.541], [3.263, 8.064, 19.576], [8.186, 3.063, 20.0], [3.731, 1.269, 19.484], [6.255, 5.774, 17.46], [4.098, 2.245, 11.887], [3.855, 9.823, 17.746], [5.851, 4.334, 16.644], [0.913, 9.133, 18.913], [9.65, 6.511, 17.588], [7.887, 6.426, 17.609]]}, "structure_after_r2SCAN": {"cell_angstrom": [10.5, 10.5, 31.0], "elements": "Si Si O O Si O Si O Si Si O O O O O O Si O O Si O O Si O O O O O Si O O O O Si O O Si Si O O Si O Si Si O O Si Si O O O O O O Si O O O O O O O Si O O Si O Si Si O O Si O O O O O O Hf O Hf O O O Hf O O O O O O O Hf O O Hf O O O Hf O Hf Hf Hf Hf O Hf O Hf Hf O Hf O O O O O Hf O O Hf Hf O O Hf Hf O O O O O O O O O Hf Hf O O O Hf O Hf Hf Tc O Tc Tc O O O O O O O O Tc Al O O O O O Al O Al O O O O Al O", "tags": "0101000011100001110111100100111111100110000111000101011000111001111011102221111221112111112212221111212212212112212121122121211112111222112111121111111111111111111111111111", "positions_angstrom": [[4.026, 0.804, 6.231], [7.914, 3.73, 11.939], [7.85, 9.579, 5.385], [7.696, 6.488, 9.991], [6.425, 9.243, 6.142], [7.815, 1.216, 8.598], [9.622, 6.257, 6.06], [5.628, 2.714, 8.878], [4.865, 7.76, 11.012], [2.681, 2.236, 11.13], [1.055, 5.667, 11.787], [0.784, 2.546, 5.54], [5.471, 4.987, 5.591], [0.204, 5.222, 5.359], [9.85, 6.064, 7.678], [5.368, 7.624, 9.464], [6.853, 2.014, 9.646], [1.674, 9.856, 9.481], [6.724, 6.075, 7.652], [6.321, 6.34, 9.159], [10.403, 4.382, 9.816], [3.438, 3.643, 10.238], [0.359, 4.212, 11.382], [9.876, 7.841, 5.713], [8.093, 5.905, 5.55], [4.906, 9.327, 11.457], [2.8, 4.302, 5.479], [1.184, 4.244, 7.552], [7.579, 6.696, 11.592], [6.195, 0.942, 10.665], [1.454, 6.391, 9.338], [2.286, 1.842, 9.54], [6.749, 2.961, 12.808], [4.612, 3.938, 9.185], [5.523, 5.102, 9.827], [3.598, 0.368, 7.764], [8.024, 10.09, 8.508], [1.844, 6.811, 10.893], [6.064, 7.172, 11.961], [4.524, 2.376, 6.075], [1.084, 0.961, 5.843], [5.212, 10.276, 5.758], [9.383, 9.387, 5.954], [8.777, 9.302, 11.434], [9.532, 3.663, 12.194], [2.182, 0.609, 11.683], [1.238, 4.073, 5.94], [2.177, 0.593, 8.553], [4.113, 4.438, 7.732], [7.561, 9.946, 12.301], [6.049, 7.687, 5.744], [3.474, 6.932, 11.15], [2.629, 0.649, 5.362], [8.231, 9.37, 9.915], [5.287, 2.263, 13.132], [6.734, 9.429, 7.744], [9.28, 9.691, 7.56], [1.032, 0.646, 7.431], [7.695, 3.152, 10.438], [1.436, 3.082, 11.734], [1.419, 8.292, 11.437], [10.432, 10.447, 5.261], [4.257, 4.004, 6.174], [5.893, 7.139, 16.941], [7.689, 5.283, 12.322], [1.289, 9.886, 11.07], [10.19, 10.089, 11.494], [0.467, 5.274, 8.572], [6.052, 10.401, 11.895], [8.768, 7.749, 11.956], [4.145, 5.299, 15.706], [6.55, 6.152, 6.057], [6.257, 9.976, 25.22], [8.723, 8.556, 23.878], [3.708, 10.099, 25.334], [6.24, 1.75, 16.915], [9.43, 4.155, 15.096], [0.899, 1.276, 23.283], [3.545, 10.262, 19.998], [11.23, 10.127, 25.377], [10.559, 1.552, 25.024], [9.897, 10.792, 17.756], [0.948, 8.455, 23.279], [6.193, 5.026, 23.27], [10.326, 4.89, 24.891], [3.514, 2.933, 17.61], [4.445, 4.841, 19.501], [4.63, 6.481, 21.406], [1.959, 10.821, 16.831], [1.004, 5.018, 23.225], [3.819, 6.757, 25.261], [8.747, 4.704, 23.707], [6.059, 1.532, 21.155], [1.322, 3.216, 25.17], [9.192, 6.582, 25.352], [7.479, 10.161, 23.651], [9.769, 8.524, 19.204], [7.634, 10.693, 21.691], [2.046, 6.803, 21.576], [3.164, 6.399, 19.86], [6.287, 1.5, 23.415], [5.66, 8.211, 21.217], [4.962, 8.439, 24.772], [2.652, 3.212, 23.645], [11.224, 8.459, 20.952], [3.475, 8.466, 23.358], [2.364, 10.162, 23.727], [1.855, 1.617, 19.318], [5.014, 1.252, 25.025], [11.155, 1.488, 21.154], [6.878, 0.952, 19.384], [10.384, 8.231, 24.929], [1.132, 6.642, 25.233], [6.192, 8.502, 23.135], [3.552, 5.004, 23.417], [7.242, 8.595, 20.058], [6.54, 1.943, 26.032], [5.942, 4.921, 21.168], [10.148, 10.157, 21.141], [9.41, 3.162, 25.733], [7.688, 6.531, 23.834], [3.396, 3.186, 20.036], [8.798, 1.072, 24.303], [10.24, 3.285, 21.615], [5.082, 5.14, 24.926], [5.091, 3.372, 16.409], [2.173, 10.172, 21.522], [2.25, 2.775, 21.663], [9.91, 7.016, 21.525], [4.238, 3.216, 25.095], [4.998, 10.148, 21.373], [6.779, 5.834, 19.427], [0.888, 2.784, 16.601], [6.31, 6.968, 25.208], [3.492, 1.348, 23.503], [2.445, 6.666, 23.663], [8.462, 10.355, 19.81], [9.489, 1.726, 19.863], [6.77, 4.495, 25.712], [4.815, 3.256, 21.541], [8.425, 6.919, 20.07], [3.177, 6.946, 17.705], [11.007, 5.208, 21.205], [7.599, 3.009, 24.793], [6.165, 10.513, 17.226], [4.867, 2.815, 14.608], [10.153, 4.052, 16.588], [11.26, 9.799, 17.66], [7.625, 9.725, 17.689], [7.282, 3.276, 20.961], [3.812, 8.014, 15.224], [1.93, 4.651, 19.906], [7.288, 6.608, 21.746], [9.344, 4.983, 20.019], [1.067, 6.919, 19.365], [10.997, 8.293, 16.783], [4.253, 6.885, 16.359], [2.092, 1.962, 17.597], [8.984, 3.631, 17.714], [5.899, 9.886, 15.708], [5.549, 0.667, 13.228], [10.921, 5.569, 17.016], [4.023, 8.3, 19.86], [8.92, 3.298, 20.415], [4.457, 1.504, 19.796], [7.072, 5.901, 17.708], [4.015, 2.381, 12.149], [4.704, 10.066, 18.07], [6.552, 4.554, 16.808], [1.712, 9.413, 19.11], [10.39, 7.064, 18.01], [8.665, 6.616, 17.893]]}, "run_times": ["melt and quench of 2 cells with the learned potential PET-MAD, 64 runs (172 atoms): 3,551 to 6,414 s each on 4 vCPUs (AMD EPYC, Intel Xeon).", "r²SCAN relaxation, 128 runs (172 atoms): 168 to 1,793 s each on 16 vCPUs (AMD EPYC, Intel Xeon).", "HSE06 single point, 2 runs (172 atoms): 1,101 to 1,253 s each on 16 vCPUs (AMD EPYC, Intel Xeon)."]}